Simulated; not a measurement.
{"property": "binding energies and charge levels of a defect pair", "host": "4H-SiC", "formula": "SiC", "space_group": "P6_3mc", "defect": "As on a site of Si next to vanadium (V, which isn't a vacancy) on a site of Si", "symbol": "As_Si–V_Si", "method": "The defects' values and the gaps are calculated by DFT, and not measured. The main ones are the hybrid HSE06's, with r²SCAN's beside them where those were obtained. The program is the DFT code, a plane-wave PAW code, at 420 eV, with one mean-value k-point in each supercell. In every functional the cell is held at r²SCAN's lattice, and the host's sites and the distances between them are r²SCAN's. At each charge r²SCAN relaxed many starts in the small cell (sites, bonds made or broken, spins and random moves), and the best of those in the main cell. HSE06 then relaxed the best few at the charges that might be stable, with further starts where a carrier might settle on one atom. In the main cell the lowest states' energies add r²SCAN's change from that k-point to a 2×2×2 mesh. Charged cells have Kumagai and Oba's correction (Phys. Rev. B 89, 195205), by our own code, with the static permittivity. Band edges are the perfect crystal's in the same functional, a hybrid's from a coarse mesh plus r²SCAN's change to a fine one, and they aren't shifted to the measured gap. As a check of the size, r²SCAN's lowest structures were relaxed again in the large cell. There is no spin–orbit coupling, dispersion term or vibrational energy. Each run's spin is collinear and fixed. Open shells with no net spin were tried only on dangling bonds in a covalent crystal, or where some moments had turned over by themselves. Holes on separate anions were mostly tried only with parallel spins, so their net spin is undecided.", "known_error": "Against 60 measured levels of pairs, most of them in Si and none a deep one in an oxide, this method's HSE06 missed by 0.09 eV on average and by at most 0.42, so close levels or spins may be in the wrong order, and 14 of the 60 came out metastable or at or beyond a band's edge. Against 18 measured binding energies HSE06 missed by 0.21 eV on average and by at most 0.74, nearly always binding too strongly. Other functionals' values weren't checked against measurements. Levels in wide-gap oxides and nitrides are probably less sure, since they move with the share of exact exchange. The large cell moved about 95% of r²SCAN's levels and bindings by 0.09 eV or less, though it tends to move a layered host's further. Searching 61 defects again, with three times the random moves, found a lower state in HSE06 for 5 of them, by 0.2 to 0.5 eV, and at 7 of 183 stable charges.", "definitions": "The two parts are nearest neighbours of their kinds of site, and an interstitial lies beside its partner or on an atom beside it. A binding energy is the separate parts' energy less the pair's, so it's positive where they attract. At a fixed charge the parts share it in the cheapest way that their counted states allow, which may leave a hole (h⁺) or an electron (e⁻) to the crystal. At a given Fermi level each has its own stable charge, and electrons come and go at that level. A neutral defect is the lowest of its neutral state and its charged ones with their carriers given to the crystal, at the band's edge or self-trapped. Each charge has the lowest sites, shape and spin that were found for it, so a level may join states on unlike sites. Levels are thermodynamic. Stable charges, structures and unlabelled values are HSE06's. A level at or just beyond an edge is of a localised state, and may lie inside the real gap, above all where HSE06's is too narrow. Another functional's values are for the same charges, from its own valence band, and may lie outside its own gap. They're left out where no such state was obtained in it, or its lowest isn't counted. A state isn't counted if a carrier has over 30% of its weight spread on the far half of the atoms, so shallow, hydrogen-like levels are missing, and such a donor or acceptor shows as charged across the gap. Nor is one in which the host breaks down at an extreme charge, by joining its anions with more holes than the parts bring or by further atoms leaving their sites, though most that have a milder charge's shape do count, as do most pairs with v_O at +2. Such states weren't searched in full. A state's energy is its cell's less the perfect cell's, with its electrons exchanged at the valence band's top and no reservoir for its atoms. Its nearest atoms are in Å from its middle. An atom's moment is the spin in its share of the cell, which can be a neighbour's dangling bond's. A small v is a vacancy.", "notes_with_values_in_HSE06_unless_they_name_another_method": [], "band_gap_eV": {"HSE06": 3.14, "r2SCAN": 2.6}, "binding_energies": {"at_fixed_charge": [{"reaction": "As_Si(+1) + V_Si(+1) → As_Si–V_Si(+2)", "binding_eV": {"HSE06": -0.47, "r2SCAN": -0.45, "r2SCAN_in_the_large_cell": -0.45}}, {"reaction": "As_Si(+1) + V_Si(0) → As_Si–V_Si(+1)", "binding_eV": {"HSE06": 0.03, "r2SCAN": 0.05, "r2SCAN_in_the_large_cell": 0.05}}, {"reaction": "As_Si(+1) + V_Si(-1) → As_Si–V_Si(0)", "binding_eV": {"HSE06": 0.46, "r2SCAN": 0.48, "r2SCAN_in_the_large_cell": 0.47}}], "by_fermi_level_in_HSE06": [{"fermi_level": "the valence band's top", "reaction": "As_Si(+1) + V_Si(+1) → As_Si–V_Si(+2)", "binding_eV": {"HSE06": -0.47}}, {"fermi_level": "mid-gap", "reaction": "As_Si(+1) + V_Si(0) + e⁻ → As_Si–V_Si(0)", "binding_eV": {"HSE06": 0.07}}, {"fermi_level": "the conduction band's bottom", "reaction": "As_Si(+1) + V_Si(-1) → As_Si–V_Si(0)", "binding_eV": {"HSE06": 0.46}}], "between_neutral_defects_in_HSE06": {"binding_eV": {"HSE06": 1.64}, "with_their_carriers_in_the_crystal": ["As_Si(+1)"]}, "further_apart_in_r2SCAN": {"charge": 2, "about": "Some pairings beyond nearest neighbours, on the nearest pair's kinds of site, each relaxed once at its spin, with no search. A negative energy means that it's bound more strongly.", "pairings": [{"sites_apart_Å": 4.36, "energy_above_the_nearest_pair_eV": {"r2SCAN": -0.14}}, {"sites_apart_Å": 4.36, "energy_above_the_nearest_pair_eV": {"r2SCAN": -0.12}}]}}, "stable_charges_in_HSE06": [2, 1, 0], "charge_transition_levels": [{"transition": "(+2/+1)", "above_valence_band_eV": {"HSE06": 0.57, "r2SCAN": 0.49, "r2SCAN_in_the_large_cell": 0.49}, "below_conduction_band_in_HSE06_eV": 2.57}, {"transition": "(+1/0)", "above_valence_band_eV": {"HSE06": 1.53, "r2SCAN": 1.34, "r2SCAN_in_the_large_cell": 1.33}, "below_conduction_band_in_HSE06_eV": 1.61}], "parts_alone": {"As_Si": {"stable_charges_in_HSE06": [1], "charge_transition_levels": []}, "V_Si": {"stable_charges_in_HSE06": [1, 0, -1], "charge_transition_levels": [{"transition": "(+1/0)", "above_valence_band_eV": {"HSE06": 1.08, "r2SCAN": 0.99, "r2SCAN_in_the_large_cell": 0.99}, "below_conduction_band_in_HSE06_eV": 2.06}, {"transition": "(0/-1)", "above_valence_band_eV": {"HSE06": 1.96, "r2SCAN": 1.76, "r2SCAN_in_the_large_cell": 1.76}, "below_conduction_band_in_HSE06_eV": 1.18}]}}, "states": [{"method": "HSE06, with r²SCAN's change to the finer mesh in its energy", "charge": 2, "stable_for_fermi_levels_eV": [0.0, 0.57], "net_spin_μB": 0, "structure": "One V lies on a 4-fold site of Si, with 4 C at 1.89 to 1.96 Å. One As lies on a 4-fold site of Si, with 4 C at 1.92 to 1.93 Å. Those two atoms are 3.17 Å apart.", "energy_eV": {"HSE06": -6493.64}, "of_which_Kumagai_Oba_correction_eV": 0.887, "nearest_atoms": ["V -0.78 -0.45 -1.30", "As 0.78 0.45 1.30", "C -2.35 -1.35 -1.86", "C 0.80 -1.36 -1.86", "C -0.78 1.37 -1.86", "C 2.34 -0.46 0.65", "C 0.77 2.26 0.65", "C 0.77 0.44 3.23", "C -0.79 -0.46 0.66"]}, {"method": "HSE06, with r²SCAN's change to the finer mesh in its energy", "charge": 1, "stable_for_fermi_levels_eV": [0.57, 1.53], "net_spin_μB": 1, "structure": "One As lies on a 4-fold site of Si, with 4 C at 1.91 to 1.93 Å. One V lies on a 4-fold site of Si, with 4 C at 1.94 to 2.01 Å. Those two atoms are 3.17 Å apart. Its largest moments, in μB, are 0.99 on V.", "energy_eV": {"HSE06": -6493.067}, "of_which_Kumagai_Oba_correction_eV": 0.281, "nearest_atoms": ["As 0.77 0.44 1.32", "V -0.77 -0.44 -1.32", "C -0.80 -0.46 0.70", "C 2.33 -0.47 0.67", "C 0.76 2.25 0.67", "C 0.77 0.44 3.25", "C -0.79 1.42 -1.86", "C 0.83 -1.40 -1.86", "C -2.39 -1.39 -1.88"], "next_state_found": {"method": "HSE06, with r²SCAN's change to the finer mesh in its energy", "higher_by_eV": {"HSE06": 0.07}, "net_spin_μB": 1, "structure": "One As lies on a 4-fold site of Si, with 4 C at 1.91 to 1.92 Å. One V lies on a 4-fold site of Si, with 4 C at 1.95 to 1.98 Å. Those two atoms are 3.14 Å apart. Its largest moments, in μB, are 0.98 on V."}}, {"method": "HSE06, with r²SCAN's change to the finer mesh in its energy", "charge": 0, "stable_for_fermi_levels_eV": [1.53, 3.14], "net_spin_μB": 2, "structure": "One As lies on a 4-fold site of Si, with 4 C at 1.89 to 1.94 Å. One V lies on a 4-fold site of Si, with 4 C at 2.01 to 2.07 Å. Those two atoms are 3.17 Å apart. Its largest moments, in μB, are 1.84 on V.", "energy_eV": {"HSE06": -6491.533}, "of_which_Kumagai_Oba_correction_eV": 0, "nearest_atoms": ["As 0.77 0.44 1.32", "V -0.77 -0.44 -1.32", "C -0.79 -0.46 0.75", "C 2.35 -0.45 0.67", "C 0.78 2.26 0.67", "C 0.79 0.45 3.26", "C 0.90 -1.40 -1.88", "C -0.76 1.49 -1.88", "C -2.44 -1.41 -1.88"], "next_state_found": {"method": "HSE06, with r²SCAN's change to the finer mesh in its energy", "higher_by_eV": {"HSE06": 0.07}, "net_spin_μB": 2, "structure": "One As lies on a 4-fold site of Si, with 4 C at 1.88 to 1.93 Å. One V lies on a 4-fold site of Si, with 4 C at 2.01 to 2.03 Å. Those two atoms are 3.13 Å apart. Its largest moments, in μB, are 1.82 on V."}}, {"method": "HSE06, with r²SCAN's change to the finer mesh in its energy", "charge": -1, "stable_for_fermi_levels_eV": null, "net_spin_μB": 3, "structure": "One As lies on a 4-fold site of Si, with 4 C at 1.85 to 1.96 Å. One V lies on a 4-fold site of Si, with 4 C at 2.04 to 2.07 Å. Those two atoms are 3.02 Å apart. Its largest moments, in μB, are 2.20 on V.", "energy_eV": {"HSE06": -6488.273}, "of_which_Kumagai_Oba_correction_eV": 0.037}, {"method": "HSE06, with r²SCAN's change to the finer mesh in its energy", "charge": -2, "stable_for_fermi_levels_eV": null, "net_spin_μB": 2, "structure": "One As lies 0.59 Å from a 4-fold site of Si, with 3 C at 1.87 to 1.93 Å and 1 V at 2.53 Å. One V lies on a 4-fold site of Si, with 4 C at 2.04 to 2.10 Å and 1 As at 2.53 Å. Those two atoms are 2.53 Å apart. Its largest moments, in μB, are 1.84 on V.", "energy_eV": {"HSE06": -6484.584}, "of_which_Kumagai_Oba_correction_eV": 0.389}], "search": {"charges_tried": [-2, -1, 0, 1, 2, 3, 4], "r2SCAN_relaxations_in_the_small_cell": 360, "r2SCAN_relaxations_in_the_main_cell": 35, "HSE06_relaxations": 17}, "host_crystal": {"lattice": "relaxed in r²SCAN", "primitive_cell_Å": ["3.0775 0.0000 0.0000", "-1.5388 2.6652 0.0000", "0.0000 0.0000 10.0765"], "atoms_Å": ["Si 0.0000 0.0000 10.0762", "Si 0.0000 0.0000 5.0380", "Si 0.0000 1.7768 2.5194", "Si 1.5388 0.8884 7.5577", "C 0.0000 0.0000 1.8885", "C 0.0000 0.0000 6.9268", "C 0.0000 1.7768 4.4143", "C 1.5388 0.8884 9.4526"], "static_permittivity_in_r2SCAN_xx_yy_zz": [9.7, 9.7, 10.4], "supercells": {"small": {"atoms": 96, "nearest_image_Å": 10.7}, "main": {"atoms": 160, "nearest_image_Å": 12.3, "matrix": [[0, 4, 0], [2, -1, -1], [-5, -2, 0]], "k_point": [0.188, 0.145, 0.25]}, "large": {"atoms": 320, "nearest_image_Å": 15.9}}}, "run_times": ["search of many r²SCAN relaxations, four at a time, in the small cell, 11 runs (96 atoms): 585 to 2,005 s each on 16 vCPUs (AMD EPYC).", "r²SCAN relaxation, in the main cell, 39 runs: 28 to 133 s each on 8 vCPUs (AMD EPYC, Intel Xeon).", "HSE06 band edges, in the primitive cell (8 atoms): 8 s on 32 vCPUs (AMD EPYC).", "r²SCAN band edges, in the primitive cell, 2 runs (8 atoms): 6 to 10 s each on 32 vCPUs (AMD EPYC).", "HSE06 relaxation, in the main cell, 18 runs: 5 to 13 s each on one H100.", "r²SCAN single point, in the main cell on 2×2×2 k-points, 35 runs: 35 to 239 s each on 16 vCPUs (AMD EPYC, Intel Xeon).", "r²SCAN single point, in the main cell, 15 runs: 23 to 70 s each on 8 vCPUs (AMD EPYC).", "r²SCAN relaxation, in the large cell: 31 s on 32 vCPUs (AMD EPYC).", "r²SCAN relaxation, in the large cell, 4 runs: 6 to 7 s each on one H100."]}